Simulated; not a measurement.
{"formula": "V2Co3B2", "space_group": "Cmmm", "property": "optical response and colour of a metal", "method": {"name": "r²SCAN", "program": "dft", "known_error": "In our tests on 21 metals, its reflectance near 633 nm missed the measured one by 4 percentage points in the median, but by 19 to 28 in copper, TiN and AuAl₂, and in an earlier test by 38 in VN."}, "notes": ["The spectrum is that of independent particles, without local fields or spin–orbit coupling. The free electrons' damping isn't calculated, but taken as 0.1 eV. The transitions between bands are smeared by 0.1 eV, and their lifetimes, which would smooth peaks and dips, are left out.", "A reflectance is a flat surface's at normal incidence, and the colour is that of its mirror reflection in daylight. They and ε are means over polarisations. The film is free-standing and has that mean ε, and the sunlight is AM1.5G. The sphere is far smaller than the wavelength, and a value for a range is a mean over photon energy.", "These are the figures of the magnetic order that is given, and can change much with that order. The plasma energy and colour can be far off if the moments are false.", "The lowest plasmon is taken as the first energy at which ε₁ rises through zero with an ε₂ under 2, or under 5 if that zero is sharp. The strongest peak of energy loss can lie far higher. Over 8 eV ε₁ often grazes zero, so the plasmon can be many eV wide, and another zero could have counted. Its energy hasn't been tested against measurement.", "The remaining notes are on the crystal's structure and ground state.", "r²SCAN puts the magnetic metals Cr, Fe and Co too low in energy beside many of their compounds, so one that has been made can seem unstable, most of all where that element is among its competing phases.", "r²SCAN can give a metal moments that are too large, or that the real one lacks, and can choose the wrong order."], "structure": {"cell": {"a": 2.931, "b": 15.468, "c": 3.022}, "sites": [["V", "4i", 0, 0.1736, 0], ["Co", "2a", 0, 0, 0], ["Co", "4j", 0, 0.4208, 0.5], ["B", "4j", 0, 0.2804, 0.5]], "relaxed_in": "r²SCAN", "starting_structure": "a calculated one from the Alexandria database"}, "values": {"unscreened_plasma_energy_of_free_electrons_eV": 3.51, "least_unscreened_plasma_energy_over_polarisations_eV": 2.91, "polarisation_of_plasmon_and_onset": "along a", "lowest_plasmon_eV": 21.93, "interband_onset_eV": null, "reflectance_percent": {"450 nm": 59, "550 nm": 59, "633 nm": 58, "650 nm": 58}, "permittivity_at_633_nm": {"ε1": 3.7, "ε2": 29}, "interband_ε2": {"0.5 eV": 85, "0.75 eV": 52, "1 eV": 39, "1.25 eV": 31, "1.5 eV": 32, "2 eV": 29, "3 eV": 18, "5 eV": 8.1}, "colour_CIELAB": {"L*": 81, "a*": -1, "b*": 0, "C*": 1}, "sunlight_absorbed_by_an_opaque_piece_percent": 39, "daylight_through_a_10_nm_film_percent": 15, "width_of_hyperbolic_range_eV": 0.0, "absorption_of_a_small_sphere_in_water_um2_per_um3": {"400 to 700 nm": 11, "700 to 1350 nm": 4.2}, "mean_interband_ε2_from_800_to_2500_nm": 44}, "ground_state": {"method": "r²SCAN", "program": "dft", "energy_above_hull_meV_per_atom": 86, "magnetic_order": "ferromagnetic"}, "notes_on_the_results": {"notes": ["The free electrons' plasma energy is 3.51 eV (3.9 along a, 2.9 along b and 3.7 along c). The plasmon is given for light polarised along a, where the crystal conducts best. That polarisation's ε₁ first rises through zero at 1.16 eV, but with an ε₂ of 25 that is too damped to count as a plasmon. The lowest zero that is sharp, or has little loss, is the plasmon at 21.93 eV.", "For light polarised along a, the ε₂ of the transitions between bands is already over 1 at 0.3 eV, the lowest energy that is looked at, so no onset is given. A clear window, in which it stays under 1 just above the plasmon, is looked for only where the plasmon lies under 5 eV.", "The absorption of a small sphere of it in water has no strong, clear peak between 0.5 and 5 eV, but rises to 67 μm² per μm³ by 5 eV. The sphere's plasmon needs ε₁ near −3.5 and a small ε₂.", "From 0.41 eV to 1.28 eV, ε₁ is negative for one polarisation and positive for another, and that is the widest of several such stretches. But to count as hyperbolic it has to be larger in size than ε₂ in both, and no such range is 0.05 eV wide. Within that stretch it comes nearest at 0.88 eV, where ε is −19 + 40i along a, 12 + 59i along b and −12 + 36i along c."]}, "run_times": {"this_property": ["r²SCAN single point with independent-particle optics (7 atoms, 1,280 k-points, 640-point k-mesh for the optics, 95 bands, k·p interpolation between the k-points, spin-polarised): 49 s on 16 vCPUs (AMD EPYC)."]}}